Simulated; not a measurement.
{"series": "Ru(CH2CHCHCH)*, on the clean faces of conductors", "what_changes": "the face", "about": "These values are gathered from the members' own records, and the series may have further members that aren't given here. A pair of members is compared in the methods that have both. The methods disagree on it if two put it in opposite orders, each by more than any stated margin, and it's otherwise too close to tell if one is within that margin. Signs are counted likewise. A percentage is null where the mean size is within the margin. Agreement between methods doesn't show that they're right.", "quantities": [{"quantity": "the energy of Ru(solid) + 4 CH4(g) → Ru(CH2CHCHCH)* + 5.5 H2(g), in eV", "methods_and_checks": ["Plane-wave PAW DFT. rev-vdW-DF2 made the structures and vibrations, from starts that learned potentials proposed, and r²SCAN+rVV10, optB88-vdW and RPBE are single points on those structures. optB88-vdW is close kin to rev-vdW-DF2, so their agreement shows little, and RPBE has no dispersion, so it binds large fragments too weakly. A star marks what is adsorbed. Each fragment is alone in its cell on a clean face, where a film that grows is crowded and rough. Energies are electronic, with no zero-point energy unless they say so. Against 9 binding energies of H, O and small molecules on Ru, Rh and Ir, derived from measurements, the mean absolute error was 0.33 eV (29% of the mean size) in rev-vdW-DF2, 0.49 (43%) in r²SCAN+rVV10, 0.33 (29%) in optB88-vdW and 0.29 (25%) in RPBE. In rev-vdW-DF2, all of them were too strong. RPBE's error is mostly that of NH₃ and two alkanes, which it binds too weakly or not at all. In rev-vdW-DF2, 7 differences between them of over 0.2 eV (0.61 on average) were 25% off, and 100% had the right sign. So rev-vdW-DF2 missed our pass mark (0.2 eV and 25%, with differences under 50% off and 85% right in sign). Trends between faces are barely tested. No measured case had a halogen, a precursor or a large ligand, or was on Mo or a compound. In all 26 whole reactions that were checked against tabulated enthalpies (of metal halides, carbonyls and RuO₄), all four methods put the way from the gaseous precursor to the film too far uphill, by a mean 1.6 to 1.9 eV a molecule (47% to 57% of the mean size). Their spread doesn't show this error, and how it's shared among the steps is unknown."], "members": [{"member": "Ru(0001)", "rev-vdW-DF2": 4.13, "r²SCAN+rVV10": 4.42, "optB88-vdW": 4.17, "RPBE": 5.53}, {"member": "Ru(10-11)", "rev-vdW-DF2": 3.3, "r²SCAN+rVV10": 3.52, "optB88-vdW": 3.38, "RPBE": 4.68}, {"member": "Ru(10-15)", "rev-vdW-DF2": 2.54, "r²SCAN+rVV10": 2.72, "optB88-vdW": 2.59, "RPBE": 3.91}], "agreement": {"margin": 0.05, "all methods but RPBE": {"on_each_member's_sign": {"agree": 3, "disagree": 0}, "on_each_pair's_order": {"agree": 3, "disagree": 0}}, "all methods": {"on_each_member's_sign": {"agree": 3, "disagree": 0}, "on_each_pair's_order": {"agree": 3, "disagree": 0}}, "r²SCAN+rVV10 against rev-vdW-DF2": {"on_each_member's_sign": {"agree": 3, "disagree": 0}, "on_each_pair's_order": {"agree": 3, "disagree": 0}, "mean_difference": 0.23, "mean_absolute_difference_as_percent_of_the_mean_size": 6.9, "mean_absolute_difference_in_changes_between_members_as_percent_of_their_mean_size": 6.9}, "optB88-vdW against rev-vdW-DF2": {"on_each_member's_sign": {"agree": 3, "disagree": 0}, "on_each_pair's_order": {"agree": 3, "disagree": 0}, "mean_difference": 0.0567, "mean_absolute_difference_as_percent_of_the_mean_size": 1.7, "mean_absolute_difference_in_changes_between_members_as_percent_of_their_mean_size": 2.5}, "RPBE against rev-vdW-DF2": {"on_each_member's_sign": {"agree": 3, "disagree": 0}, "on_each_pair's_order": {"agree": 3, "disagree": 0}, "mean_difference": 1.38, "mean_absolute_difference_as_percent_of_the_mean_size": 41.6, "mean_absolute_difference_in_changes_between_members_as_percent_of_their_mean_size": 1.9}}}]}